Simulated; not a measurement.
{"material": "amorphous Hf₅₀La₅₀ oxide", "family": "amorphous high-κ oxides", "design": {"base": "Hf", "second": "La", "second_percent": 50, "third": null, "third_percent": 0, "fourth": null, "fourth_percent": 0, "nitrogen": 0}, "nominal_atomic_percent": {"Hf": 18.18, "La": 18.18, "O": 63.64}, "method": "One cell of this glass, which learned potentials quenched from the melt and DFT then relaxed. One cell's values scatter about the glass's. Springs kept the hot anions from pairing. So fast a quench leaves more disorder than a real glass has, and the composition may really crystallise or unmix. VASP then calculated the cells in r²SCAN+rVV10 at one k-point, without spin. A learned potential proposes how the ions follow a strain or a field, and directions in which it slides are pinned. That can leave one cell's modulus a fifth too high. The moduli are Voigt's averages, an upper bound. Neighbours are counted within 1.32 times the cation's usual distance to its three nearest anions, and their means are over the cations. The mean bond length averages each kind of bond's median. The formation energy is from the elements' crystals and molecules, with no correction. The electrons' responses are plain r²SCAN's. The spectrum is of independent electrons on a finer mesh, with the empty bands raised by HSE06's shift. Tauc's line is fitted where α is 30,000 to 200,000 per cm, and no gap is given where it ends well below the cells' lowest transitions. The index is at 633 nm, from ε∞ in a finite field, with that spectrum's dispersion.", "check_against_measurements": {"summary": "Against measurements on dense films and bulk glasses of oxides and oxynitrides, this method's mean error, and its root-mean-square error in a change, were: density 1% low and 5% (45 cases); Young's modulus 18% low and 21% (29 cases); index 1% high and 3% (34 cases); dielectric constant κ 3% low and 37% (76 cases); Tauc gap 13% low and 23% (31 cases, and 1 with no value). Over amorphous materials of all sorts, they were 1% high and 2% for 50 bond lengths, and 1% high and 13% for 53 coordination numbers. No formation energy or thermal conductivity was compared.", "properties": {"density": {"bar": "met", "least_change_taken_as_resolved": "12%"}, "Young's modulus": {"bar": "missed, with an error in a change of 21% (23% among films), against a bar of 11% and 64% for predicting no change", "least_change_taken_as_resolved": "26%"}, "refractive index": {"bar": "missed, with an error in a change of 4.1% among films, against a bar of 3.5% and 19% for predicting no change", "least_change_taken_as_resolved": "7%"}, "dielectric constant κ": {"bar": "missed, with an error in a change of 37% (45% among films), against a bar of 15% and 90% for predicting no change", "least_change_taken_as_resolved": "57%"}, "Tauc gap": {"bar": "missed, with an error in a change of 23%, against a bar of 9% and 39% for predicting no change", "least_change_taken_as_resolved": "26%"}, "mean bond length": {"bar": "missed, with an error in a change of 2.7% among films, against a bar of 2% and 22% for predicting no change", "least_change_taken_as_resolved": "4%"}, "mean coordination number": {"bar": "missed, with an error in a change of 13% (15% among films), against a bar of 10% and 69% for predicting no change", "least_change_taken_as_resolved": "17%"}}}, "known_limit": "In the comparison with measurements, five of nine films with much La or Zr had a calculated κ of 1.6 to 1.8 times the measured one, though two of LaLuO₃ had a third too little. So a rise in κ that comes from adding either may not be real.", "atoms_in_the_cell": {"Hf": 18, "La": 18, "O": 63}, "density_g_per_cm3": 7.682, "youngs_modulus_gpa": 102.667, "mean_coordination": 6.528, "mean_bond_length_angstrom": 2.305, "formation_energy_ev_per_atom": -3.766, "static_dielectric_constant": 19.52, "refractive_index": 2.061, "tauc_gap_ev": 5.361, "bulk_modulus_gpa": 108.623, "shear_modulus_gpa": 38.238, "electronic_dielectric_constant": 4.124, "hse06_gap_between_levels_at_gamma_ev": 5.031, "failures": [], "structure_from_the_learned_potential": {"cubic_cell_side_angstrom": 11.4, "positions_angstrom": {"Hf": [[11.187, 10.62, 9.703], [8.635, 0.688, 8.251], [10.43, 8.571, 1.219], [3.852, 10.743, 4.716], [9.492, 5.697, 2.169], [7.044, 0.016, 4.96], [2.34, 1.899, 9.772], [8.029, 8.552, 7.015], [3.402, 2.885, 2.658], [7.287, 2.726, 2.356], [8.04, 9.463, 10.262], [11.116, 7.203, 4.715], [9.221, 0.187, 2.008], [5.167, 7.878, 5.796], [8.1, 3.892, 8.337], [7.416, 5.657, 10.879], [2.125, 1.972, 5.836], [5.057, 7.905, 11.057]], "La": [[5.043, 10.586, 8.511], [2.689, 5.414, 4.911], [0.135, 3.81, 7.876], [9.89, 2.685, 11.187], [10.787, 7.047, 9.419], [2.673, 8.189, 2.287], [1.553, 4.856, 0.383], [1.954, 8.616, 6.885], [11.144, 3.031, 3.459], [3.692, 5.804, 8.938], [5.521, 2.782, 10.647], [5.155, 11.076, 1.381], [8.1, 5.526, 5.37], [7.306, 8.65, 3.011], [10.826, 11.168, 5.452], [1.388, 0.298, 1.54], [5.477, 5.56, 2.355], [5.311, 2.817, 5.873]], "O": [[5.391, 5.865, 11.335], [7.121, 7.633, 10.472], [0.631, 3.088, 10.259], [9.099, 5.077, 9.866], [10.716, 6.731, 0.557], [0.136, 2.156, 5.765], [1.48, 2.717, 1.791], [1.36, 5.689, 9.214], [3.15, 7.258, 0.163], [0.357, 9.036, 5.241], [9.722, 7.664, 2.942], [9.263, 2.215, 2.151], [1.773, 1.924, 7.932], [4.665, 4.199, 4.15], [5.249, 8.512, 1.621], [5.381, 3.167, 1.79], [0.825, 6.457, 6.211], [8.571, 10.637, 3.717], [9.279, 7.669, 5.757], [9.63, 2.504, 8.674], [8.561, 0.34, 6.264], [3.365, 3.685, 10.248], [7.614, 3.71, 0.384], [10.6, 0.36, 0.532], [10.981, 0.546, 3.237], [5.368, 0.401, 6.092], [2.101, 11.271, 5.741], [0.726, 9.367, 1.617], [3.159, 4.874, 2.106], [4.344, 8.197, 9.191], [10.254, 9.047, 10.674], [6.965, 1.897, 4.184], [8.959, 8.299, 8.74], [10.204, 5.335, 4.079], [7.87, 4.551, 3.1], [3.611, 1.389, 1.149], [7.804, 6.463, 1.369], [8.6, 9.661, 1.12], [4.158, 9.549, 6.578], [3.103, 10.503, 2.802], [7.267, 0.828, 1.432], [1.442, 0.168, 10.386], [7.376, 10.244, 8.314], [9.555, 4.851, 7.217], [3.805, 6.673, 6.696], [6.197, 6.916, 4.259], [7.116, 1.983, 8.726], [3.156, 3.623, 6.567], [9.051, 11.272, 10.028], [3.715, 8.408, 4.432], [10.61, 11.333, 7.947], [7.095, 3.968, 6.62], [3.63, 1.466, 4.295], [6.449, 4.617, 9.332], [1.2, 6.747, 3.44], [6.8, 9.353, 5.564], [1.917, 3.343, 4.245], [10.68, 4.303, 1.371], [6.737, 7.12, 7.013], [4.209, 1.084, 9.592], [0.668, 9.049, 8.76], [5.689, 10.64, 3.594], [6.021, 9.976, 10.73]]}}, "structure_relaxed_by_dft": {"cubic_cell_side_angstrom": 11.326, "positions_angstrom": {"Hf": [[11.076, 10.577, 9.716], [8.55, 0.671, 8.195], [10.371, 8.486, 1.157], [3.811, 10.884, 4.698], [9.447, 5.673, 2.198], [6.998, 11.314, 4.902], [2.32, 1.864, 9.797], [7.99, 8.753, 6.867], [3.355, 2.914, 2.64], [7.236, 2.738, 2.378], [7.91, 9.411, 10.172], [11.109, 7.272, 4.688], [9.147, 0.166, 1.971], [5.223, 7.661, 5.614], [8.03, 3.911, 8.305], [7.288, 5.639, 10.851], [2.106, 2.058, 5.881], [4.935, 7.892, 10.913]], "La": [[4.898, 10.497, 8.381], [2.663, 5.426, 4.886], [0.153, 3.803, 7.887], [9.787, 2.697, 11.12], [10.586, 6.971, 9.263], [2.672, 8.068, 2.248], [1.479, 4.911, 0.382], [2.027, 8.355, 7.091], [11.043, 2.996, 3.475], [3.724, 5.59, 8.842], [5.491, 2.718, 10.63], [5.103, 11.02, 1.317], [8.21, 5.611, 5.403], [7.276, 8.609, 2.918], [10.887, 11.032, 5.504], [1.365, 0.264, 1.566], [5.383, 5.623, 2.447], [5.328, 2.845, 5.875]], "O": [[5.283, 5.859, 11.264], [7.008, 7.587, 10.345], [0.615, 3.076, 10.23], [8.993, 5.041, 9.899], [10.708, 6.664, 0.505], [0.101, 2.178, 5.795], [1.423, 2.659, 1.831], [1.359, 5.675, 9.114], [3.056, 7.241, 0.111], [0.636, 9.007, 5.215], [9.686, 7.66, 2.92], [9.198, 2.177, 2.122], [1.771, 1.936, 7.952], [4.634, 4.155, 4.137], [5.171, 8.471, 1.541], [5.328, 3.128, 1.817], [0.805, 6.454, 6.214], [8.478, 10.571, 3.656], [9.338, 7.874, 5.706], [9.534, 2.519, 8.602], [8.501, 11.127, 6.309], [3.35, 3.635, 10.225], [7.521, 3.681, 0.408], [10.528, 0.301, 0.475], [10.894, 0.491, 3.236], [5.341, 0.397, 6.108], [2.109, 0.024, 5.804], [0.739, 9.288, 1.511], [3.1, 4.851, 2.061], [4.159, 8.257, 9.035], [10.077, 8.974, 10.565], [6.985, 1.895, 4.235], [8.839, 8.34, 8.606], [10.22, 5.341, 4.094], [7.909, 4.51, 3.103], [3.549, 1.38, 1.107], [7.771, 6.462, 1.351], [8.504, 9.61, 1.068], [4.0, 9.298, 6.046], [3.049, 10.364, 2.911], [7.189, 0.845, 1.388], [1.449, 0.128, 10.38], [7.188, 10.227, 8.314], [9.538, 5.008, 7.354], [3.856, 6.582, 6.701], [6.561, 6.819, 4.206], [7.036, 2.0, 8.592], [3.183, 3.668, 6.662], [8.899, 11.254, 9.976], [4.035, 7.167, 4.005], [10.554, 0.036, 7.969], [7.161, 3.97, 6.529], [3.645, 1.573, 4.322], [6.328, 4.585, 9.265], [1.159, 6.722, 3.35], [6.632, 9.27, 5.395], [1.887, 3.338, 4.255], [10.597, 4.277, 1.385], [6.775, 7.18, 6.91], [4.179, 1.024, 9.552], [0.619, 9.009, 8.751], [5.611, 10.663, 3.547], [5.861, 9.909, 10.625]]}}, "run_times": ["melt and quench on the learned potential PET-MAD-S 1.6, 6 runs (99 atoms): 11,687 to 22,250 s each on 4 vCPUs (AMD EPYC).", "r²SCAN+rVV10 relaxation in VASP, 6 runs (99 atoms): 528 to 6,086 s each on 16 vCPUs (AMD EPYC, Intel Xeon).", "r²SCAN response to a field in VASP, 4 runs (99 atoms): 1,940 to 4,527 s each on 16 vCPUs (AMD EPYC, Intel Xeon).", "r²SCAN+rVV10 force constants in VASP, 4 runs (99 atoms): 1,030 to 1,768 s each on 16 vCPUs (AMD EPYC, Intel Xeon).", "r²SCAN+rVV10 elastic constants in VASP, 6 runs (99 atoms): 1,671 to 4,473 s each on 16 vCPUs (AMD EPYC, Intel Xeon).", "HSE06 levels in VASP, 4 runs (99 atoms): 299 to 805 s each on 16 vCPUs (AMD EPYC, Intel Xeon).", "r²SCAN optical spectrum in VASP, 4 runs (99 atoms): 818 to 1,587 s each on 16 vCPUs (AMD EPYC, Intel Xeon)."]}